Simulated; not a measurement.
{"formula": "Rb3Ca2Br6F", "space_group": "I4/mmm", "property": "effective masses", "method": {"name": "r²SCAN+rVV10 without spin–orbit coupling or phonons, as the bare bands' conductivity masses, averaged over each edge's carriers at 300 K", "program": "The DFT code and BoltzTraP2 26.3.1", "known_error": "We have no test on bands as narrow as its holes', whose masses depend strongly on the functional, and whose real carriers often hop as small polarons, while in our tests the electrons' masses of 12 semiconductors were 8% off HSE06's."}, "notes": ["A carrier's mass is the harmonic mean over directions.", "The distance to the next band is the least at one k-point, among the states within 0.1 eV of the edge.", "Coordinates of k are in the reciprocal axes of the conventional cell.", "The remaining notes are on the crystal's structure and ground state.", "The gap of a halide in r²SCAN+rVV10 is typically 25 to 35% too narrow, by our tests."], "structure": {"cell": {"a": 5.67, "c": 25.769}, "sites": [["Rb", "2a", 0, 0, 0], ["Rb", "4e", 0, 0, 0.1767], ["Ca", "4e", 0, 0, 0.4167], ["Br", "4e", 0, 0, 0.3055], ["Br", "8g", 0, 0.5, 0.0836], ["F", "2b", 0, 0, 0.5]], "relaxed_in": "r²SCAN+rVV10", "starting_structure": "a calculated one, made by putting other elements into a structure from the Materials Project or the Crystallography Open Database and relaxing it with the learned potential PET-OMat"}, "values": {"electron_mass_mₑ": 0.4, "electron_masses_by_direction_mₑ": {"in the ab plane": 0.39, "along c": 0.43}, "electron_density_of_states_mass_mₑ": 0.4, "effective_density_of_conduction_states_at_300_K_per_cm3": 6.3e+18, "conduction_bottom_at": "Γ", "distance_to_the_next_conduction_band_eV": 0.28, "hole_mass_mₑ": 5.4, "hole_masses_by_direction_mₑ": {"in the ab plane": 6.1, "along c": 4.3}, "hole_density_of_states_mass_mₑ": 8.7, "effective_density_of_valence_states_at_300_K_per_cm3": 6.5e+20, "valence_top_at": "zone-boundary point k = (0.5, 0.5, 0)", "distance_to_the_next_valence_band_eV": 0.0}, "ground_state": {"method": "r²SCAN+rVV10", "program": "dft", "energy_above_hull_meV_per_atom": 54, "magnetic_order": "none"}, "run_times": {"this_property": ["r²SCAN+rVV10 single point with band energies, 3 runs (12 atoms, 25 k-points): from 10 s (bands at 1 k-point) to 23 s (bands at 21 k-points) on 4 vCPUs (Intel Xeon), summing to 48 s.", "r²SCAN+rVV10 single point with band energies, 4 runs (12 atoms, 25 k-points): from 7 s (bands at 115 k-points) to 29 s (bands at 320 k-points) on 16 vCPUs, summing to 74 s.", "BoltzTraP2, band interpolation and Boltzmann transport (12 atoms, 8 bands, 238 irreducible k-points): 6 s on 4 vCPUs (Intel Xeon).", "Together these used 23 vCPU-minutes."]}}